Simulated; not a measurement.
{"formula": "Na4Ga3Si3O12Cl", "space_group": "P-43n", "property": "effective masses", "method": {"name": "r²SCAN without spin–orbit coupling or phonons, as the bare bands' conductivity masses, averaged over each edge's carriers at 300 K", "program": "The DFT code and BoltzTraP2 26.3.1", "known_error": "We have no test on bands as narrow as its holes', whose masses depend strongly on the functional, and whose real carriers often hop as small polarons, while in our tests the electrons' masses of 12 semiconductors were 8% off HSE06's."}, "notes": ["The distance to the next band is the least at one k-point, among the states within 0.1 eV of the edge.", "The remaining notes are on the crystal's structure and ground state.", "The gap in r²SCAN is typically 20 to 30% too narrow, by our tests."], "structure": {"cell": {"a": 8.942}, "sites": [["Na", "8e", 0.1731, 0.1731, 0.1731], ["Ga", "6c", 0.25, 0.5, 0], ["Si", "6d", 0.25, 0, 0.5], ["O", "24i", 0.0738, 0.3663, 0.6507], ["Cl", "2a", 0, 0, 0]], "relaxed_in": "r²SCAN", "starting_structure": "a calculated one from the Materials Project"}, "values": {"electron_mass_mₑ": 0.49, "electron_density_of_states_mass_mₑ": 0.49, "effective_density_of_conduction_states_at_300_K_per_cm3": 8.5e+18, "conduction_bottom_at": "Γ", "distance_to_the_next_conduction_band_eV": 1.78, "hole_mass_mₑ": 18, "hole_density_of_states_mass_mₑ": 23, "effective_density_of_valence_states_at_300_K_per_cm3": 2.8e+21, "valence_top_at": "Γ", "distance_to_the_next_valence_band_eV": 0.0}, "ground_state": {"method": "r²SCAN", "program": "dft", "energy_above_hull_meV_per_atom": 0, "magnetic_order": "none"}, "notes_on_the_results": {"notes": ["Three bands meet at the valence top, to within 5 meV."]}, "run_times": {"this_property": ["r²SCAN single point with band energies, 5 runs (46 atoms, 3×3×3 k-mesh): from 15 s (bands at 10 k-points) to 5.3 min (bands at 320 k-points) on 16 vCPUs (AMD EPYC), summing to 11 min.", "BoltzTraP2, band interpolation and Boltzmann transport (46 atoms, 15 bands, 69 irreducible k-points): 3 s on 4 vCPUs (AMD EPYC).", "Together these used 3.0 vCPU-hours."]}}